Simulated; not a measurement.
{"formula": "SbOF3", "space_group": "Imma", "property": "relaxed structure and formation energy", "method": {"name": "r²SCAN+rVV10", "program": "dft", "known_error": "On crystals of molecules or chains in our tests, it missed measured formation enthalpies by 0.07 eV per atom and volumes by 3% on average; but in 131 F-rich crystals, r²SCAN+rVV10, mostly without a U, made every volume smaller than the measured one, by 6% on average. Its competing phases and elements may have used any of our builds. Put on one zero, their energies agreed within 0.13 meV per atom in nine of ten, but about one magnetic run in fifty ended in another state."}, "notes": ["A learned potential took the relaxation's first steps, and DFT finished it. No distortion of lower symmetry was looked for, except any that an order of spins or orbitals brings, so the crystal may be unstable against one.", "The values with spin–orbit coupling rest on a further run, with no atom moved. All the others leave it out.", "The hull is built from a list of measured and predicted phases of these elements, in the same method. Most of those were relaxed by a learned potential and then loosely by DFT, which in a few left the potential's cell as it was.", "A label such as F1 counts that element's sites, in the structure's order.", "The formation energy is relative to rhombohedral Sb, O₂ molecules and F₂ molecules.", "The gap of a halide in r²SCAN+rVV10 is typically 25 to 35% too narrow, by our tests."], "structure": {"cell": {"a": 6.158, "b": 7.464, "c": 5.718}, "sites": [["Sb", "4c", 0.25, 0.25, 0.25], ["O", "4e", 0, 0.25, 0.0469], ["F", "4e", 0, 0.25, 0.4922], ["F", "8g", 0.25, -0.0022, 0.25]], "relaxed_in": "r²SCAN+rVV10", "before_relaxation": {"source": "a calculated one from the Alexandria database", "space_group": "Imma", "cell": {"a": 6.234, "b": 7.983, "c": 6.107}, "sites": [["Sb", "4c", 0.25, 0.25, 0.25], ["O", "4e", 0, 0.25, 0.055], ["F", "4e", 0, 0.25, 0.481], ["F", "8g", 0.25, 0.0112, 0.25]]}}, "values": {"formation_energy_eV_per_atom": -2.084, "energy_above_hull_meV_per_atom": 95, "cohesive_energy_eV_per_atom": 3.75, "band_gap_eV": 2.75, "gap_is_direct": true, "least_direct_gap_eV": 2.75, "density_g_per_cm3": 4.92, "volume_Å3_per_atom": 13.14, "magnetic_order": "none", "formation_energy_with_spin_orbit_eV_per_atom": -2.076, "band_gap_with_spin_orbit_eV": 2.76, "least_direct_gap_with_spin_orbit_eV": 2.76, "dimensions_of_bonding": 1, "is_polar": false, "nearest_neighbours_Å": {"Sb–F": 1.88, "Sb–O": 1.93}, "neighbours": {"Sb": "4 F (2 at 1.88 and 2 at 2.07 Å) and 2 O at 1.93 Å", "O": "2 Sb at 1.93 Å (106° apart)", "F1": "2 Sb at 2.07 Å (96° apart)", "F2": "1 Sb at 1.88 Å"}, "shortest_distances_of_other_pairs_Å": {"Sb–Sb": 3.08}, "lowest_mixture_of_other_formulas": [{"formula": "SbF5", "space_group": "I4/m", "share_of_atoms": 0.6, "formation_energy_eV_per_atom": -2.438, "structure_is_by_analogy": true}, {"formula": "SbO2F", "space_group": "P2_1/c", "share_of_atoms": 0.4, "formation_energy_eV_per_atom": -1.791, "structure_is_from": "our own calculations"}], "energy_above_that_mixture_meV_per_atom": 95}, "notes_on_the_results": {"notes": ["Through its 2 O and 4 F, Sb shares edges with 2 Sb.", "The strongest bonds, judged by their lengths, form chains, and the shortest contact between those is F–F at 2.82 Å.", "Another structure of this formula, one built by analogy with a form of IOF₃, in space group P2_12_12_1, whose strongest bonds, judged by their lengths, form a three-dimensional network, lies 89 meV per atom below the crystal. That structure has a formation energy of −2.173 eV per atom and 12.8 Å³ per atom, and is listed with 20 atoms in its primitive cell. On its own mesh of k-points, that structure's gap is 3.0 eV in r²SCAN+rVV10.", "No moments survive from a start with parallel spins.", "The band gap is direct, at Γ."]}, "run_times": {"relaxation_and_ground_state": ["The learned potential PET-MAD, first guess at the structure, which DFT may not use (10 atoms): 12 s on 4 vCPUs (AMD EPYC).", "r²SCAN+rVV10 single point, 2 runs (10 atoms): 9 s (48 k-points) and 18 s (4×4×4 k-mesh, spin-polarised) on 4 vCPUs (Intel Xeon).", "r²SCAN+rVV10 relaxation (10 atoms, 4×4×4 k-mesh, 9 steps): 27 s on 4 vCPUs (Intel Xeon).", "r²SCAN+rVV10 relaxation (10 atoms, 288 k-points, 2 steps): 6 s on 16 vCPUs (Intel Xeon).", "r²SCAN+rVV10 single point with band energies, 2 runs (10 atoms, 4×4×4 k-mesh): 8 s (bands at 4 k-points) and 21 s (bands at 95 k-points) on 4 vCPUs (Intel Xeon).", "r²SCAN+rVV10+SOC single point with band energies (10 atoms, 48 k-points, bands at 8 k-points): 6 s on 16 vCPUs (Intel Xeon).", "Together these used 9.5 vCPU-minutes."]}}